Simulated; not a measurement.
{"formula": "KFeMo2O8", "space_group": "C2/c", "property": "Bader charges", "method": {"name": "r²SCAN+U (U = 2.5 eV on Fe and 2.7 eV on Mo), with Bader's analysis of the density", "program": "our DFT code", "known_error": "In our tests on over 100 crystals, our DFT code's and VASP's mean charges of an element differed by 0.01 e in the median, and by about 0.3 e at most, in perchlorates, where our DFT code's match a calculation with all the electrons."}, "notes": ["Sites are numbered by element in the order of the structure's list, and are given only where an element's atoms differ by 0.05 e or more.", "A Bader charge is not an oxidation state: in a salt it's usually smaller, and in an alloy it also counts how the atoms share the space.", "Our own script averages the atoms' charges, and gives any maximum of the density on a bond between two like atoms of a non-metal or metalloid to those atoms.", "The remaining notes are on the crystal's structure and ground state.", "In our tests on oxides, the gap in r²SCAN with a U missed measured ones by 0.5 eV on average, and was about as often too wide as too narrow.", "r²SCAN+U can choose the wrong magnetic order, or give one to a crystal that really has none."], "values": {"mean_charges_e": {"K": 0.89, "Fe": 2.06, "Mo": 2.78, "O": -1.06}, "charges_of_unlike_sites_e": {"O1": -1.1, "O2": -1.08, "O3": -1.1, "O4": -0.96}, "mean_basin_volumes_Å3": {"K": 19.5, "Fe": 7.4, "Mo": 11.3, "O": 17.8}}, "structure": {"cell": {"a": 9.866, "b": 5.606, "c": 14.361, "beta": 90.8}, "sites": [["K", "4e", 0, 0.0542, 0.25], ["Fe", "4a", 0, 0, 0], ["Mo", "8f", 0.1711, 0.4779, 0.6186], ["O", "8f", 0.0766, 0.2097, 0.5998], ["O", "8f", 0.0924, 0.2795, 0.0601], ["O", "8f", 0.1584, 0.0596, 0.4185], ["O", "8f", 0.1729, 0.4592, 0.2359]], "relaxed_in": "r²SCAN+U (U = 2.5 eV on Fe and 2.7 eV on Mo)", "starting_structure": "a calculated one from the Materials Project"}, "ground_state": {"method": "r²SCAN+U", "program": "our DFT code", "energy_above_hull_meV_per_atom": 0, "magnetic_order": "antiferromagnetic"}, "notes_on_the_results": {"notes": ["The basins leave out 3% of the cell, where the density is under 0.001 electrons per bohr³.", "The remaining notes are on the crystal's structure and ground state.", "The crystal's relaxation began in space group P-3c1 with 24 atoms in the primitive cell, and didn't keep that symmetry."]}, "run_times": {"this_property": ["Our DFT code, r²SCAN+U single point with Bader charges (48 atoms, 96 k-points, spin-polarised): 3.2 min on 16 vCPUs (AMD EPYC)."]}}